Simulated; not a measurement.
{"material": "amorphous Ca₃₆Al₃₃Si₃₁ oxide", "nominal_atomic_percent": {"Al": 13.33, "Ca": 14.55, "O": 59.6, "Si": 12.53}, "how_its_cells_were_made": "The learned potential PET-MAD-S 1.6 cooled 6 melts of about 103 atoms (starting temperature 3900 to 4100 K) at 86 to 91 K/ps, with its pressure corrected to DFT's, to 45% of their starting temperature, and then to 300 K in a few ps. VASP, in r²SCAN+rVV10 without spin, then relaxed each glass's atoms and volume at 0 K. Springs kept the hot anions from pairing. So fast a quench leaves more disorder than a real glass has, and the composition may really crystallise or unmix.", "cell": "Number 6 of 6. One cell's values scatter about the glass's.", "atoms_in_the_cell": {"Al": 12, "Ca": 15, "O": 59, "Si": 13}, "structure": {"method": "A learned potential's quench, last relaxed in r²SCAN+rVV10 by our DFT code.", "cubic_cell_side_angstrom": 10.795, "positions_angstrom": {"Al": [[7.05, 4.06, 3.46], [5.8, 0.24, 10.69], [5.09, 8.64, 7.78], [0.66, 7.7, 0.11], [8.59, 7.67, 9.92], [10.78, 0.43, 4.85], [8.34, 9.85, 1.08], [1.81, 5.97, 6.31], [10.55, 8.96, 2.8], [1.95, 6.91, 3.62], [0.72, 1.35, 7.69], [4.31, 5.02, 2.11]], "Ca": [[4.96, 5.9, 5.48], [8.28, 3.56, 6.41], [0.08, 10.54, 10.35], [3.29, 3.35, 7.64], [8.45, 5.24, 0.82], [5.34, 6.27, 9.89], [6.21, 0.93, 3.07], [2.97, 0.04, 6.0], [8.97, 6.55, 4.25], [2.63, 10.35, 2.14], [1.4, 4.59, 1.02], [3.11, 3.39, 4.13], [10.52, 5.71, 8.41], [6.49, 7.72, 2.1], [0.5, 8.51, 5.87]], "O": [[7.61, 2.72, 2.25], [5.28, 4.32, 0.49], [10.31, 5.13, 2.23], [9.16, 0.59, 1.31], [7.23, 6.96, 10.75], [0.5, 9.03, 1.2], [2.93, 4.68, 5.97], [4.43, 10.4, 3.84], [4.12, 2.03, 5.75], [0.06, 6.23, 6.26], [2.03, 6.39, 8.06], [10.03, 6.74, 10.51], [9.43, 10.03, 4.9], [1.58, 1.69, 4.68], [3.36, 3.38, 1.69], [10.24, 2.57, 2.51], [7.65, 5.74, 6.03], [8.55, 7.05, 8.27], [0.74, 10.21, 3.62], [2.37, 1.16, 8.28], [5.19, 1.57, 1.02], [5.97, 7.1, 7.47], [8.92, 9.31, 10.31], [9.11, 3.87, 8.46], [3.93, 7.92, 8.9], [2.06, 0.71, 0.14], [0.24, 7.49, 3.67], [6.34, 9.62, 8.42], [5.54, 3.91, 6.91], [6.61, 10.12, 1.21], [8.79, 4.18, 4.2], [4.57, 6.61, 1.34], [0.59, 0.09, 6.51], [2.26, 8.97, 7.19], [3.88, 9.06, 0.68], [7.4, 5.68, 2.71], [0.93, 2.98, 6.96], [3.65, 2.65, 9.93], [0.52, 3.95, 9.86], [8.24, 10.72, 7.14], [5.61, 7.87, 4.2], [10.4, 1.55, 9.02], [9.94, 2.01, 5.31], [2.75, 8.13, 2.69], [0.6, 4.05, 4.4], [1.17, 8.51, 9.43], [9.13, 2.98, 0.15], [2.13, 6.79, 0.5], [5.23, 4.42, 3.51], [8.8, 8.76, 2.39], [6.79, 10.21, 4.83], [6.21, 1.38, 7.19], [8.05, 8.25, 6.04], [7.1, 0.89, 9.63], [4.73, 9.36, 6.24], [4.41, 0.17, 9.62], [2.69, 5.44, 2.93], [2.47, 7.17, 5.24], [6.65, 2.65, 4.84]], "Si": [[5.31, 9.35, 4.72], [8.11, 9.87, 5.76], [10.13, 3.99, 3.33], [0.58, 2.76, 5.39], [7.55, 7.0, 7.0], [8.97, 2.16, 1.55], [4.45, 2.93, 0.55], [3.34, 7.71, 1.25], [6.96, 0.29, 8.15], [5.62, 2.49, 6.13], [10.01, 3.07, 9.53], [2.35, 7.98, 8.42], [3.08, 1.04, 9.76]]}}, "density": {"method": "The volume that VASP's r²SCAN+rVV10 gave after the learned potential's quench.", "known_error": "It was 4% from the measured density (root mean square) in 45 oxide glasses and dense films.", "g_per_cm3": 2.95}, "thermal_conductivity": {"method": "Calculated by the harmonic theory of Allen and Feldman, in r²SCAN+rVV10 without spin, by our plane-wave PAW DFT code. That relaxed the cell's atoms again at its volume, to 0.003 eV/Å, and found its force constants by perturbation theory, at 500 eV and Γ. They were interpolated to 4×4×4 wavevectors, with the long-ranged forces of the Born charges. A mode's diffusivity sums its couplings to the others by the heat flux, and we gave that sum's delta function a Gaussian's standard deviation of 1.3 meV, which is four spacings of the lower half of the modes. The modes have Bose–Einstein statistics, and the structure is frozen at every temperature. Anharmonicity, the long free paths of sound waves, any electrons' heat and a film's interfaces are left out.", "known_error": "It usually reads low, and it failed its check on films. For about 55 bulk oxide glasses at room temperature, it gave a median 0.8 of the measured value, and 0.65 to 1.1 for eight in ten. About a quarter of those were measured as diffusivities, which we multiplied by our own heat capacities. For 19 oxide and nitride films the median was 0.8 too, but that range was 0.5 to 1.6, and it predicted the changes between one laboratory's films no better than assuming none. In–Zn and In–Ga–Zn oxides read 0.45 to 0.75, and no oxide of Hf or Zr could be checked. Other temperatures are nearly unchecked, and the cold values can be much lower still, as Si₃N₄'s was at 100 K.", "at_300_k_w_per_m_k": 0.945, "along_x_y_and_z_at_300_k_w_per_m_k": [0.909, 0.937, 0.988], "by_temperature_w_per_m_k": {"100 K": 0.482, "150 K": 0.672, "200 K": 0.798, "250 K": 0.884, "300 K": 0.945, "400 K": 1.02, "500 K": 1.07, "600 K": 1.1}}, "dielectric_response": {"method": "Perturbation theory in r²SCAN+rVV10 by our DFT code, on a shifted 2×2×2 mesh, with the ions' part from the harmonic modes at Γ. One soft mode can dominate that part in a cell.", "known_error": "These weren't themselves checked against measurements. In 356 oxide cells both constants were a median 2% above those of a method in VASP, whose static constant erred by about 25% against measured oxides. That one was 1.6 to 1.8 times too high for five of nine films with much La or Zr, and only 0.4 to 0.6 of the four highest measured constants, those of Nb₂O₅, SrTa₂O₆, LaLuO₃ and a bismuth borate.", "electronic_dielectric_constant": 2.77, "static_dielectric_constant": 8.91, "mean_born_charges_e": {"Al": 2.64, "Ca": 2.37, "O": -1.81, "Si": 3.05}}, "run_times": ["r²SCAN+rVV10 relaxation, perturbation theory with a field and Allen–Feldman sums in our DFT code (99 atoms): 397 s on 16 vCPUs (AMD EPYC)."]}